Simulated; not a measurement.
{"formula": "MgH2", "space_group": "P4_2/mnm", "property": "relaxed structure and ground state", "method": {"name": "LAK", "program": "VASP 6.6.1", "in_general": "The crystal is relaxed with density functional theory in VASP, a plane-wave PAW code, using LAK, a meta-GGA functional, with spin. DFT starts from a learned potential's guess (PET-MAD or PET-OMat) where that lies near the starting structure, and from the starting structure too where the guess goes far. A few collinear magnetic orders are tried wherever a moment survives, and the relaxation keeps the starting symmetry unless such an order lowers it. All this is at 0 K, for perfectly ordered crystals, without zero-point energy, spin–orbit coupling, a Hubbard U or long-range dispersion forces. VASP gives the energies, forces and stresses, and our own optimiser moves the atoms and the cell, with the stress corrected for the finite cutoff."}, "structure": {"cell": {"a": 4.502, "c": 2.98}, "sites": [["Mg", "2a", 0, 0, 0], ["H", "4f", 0.3044, 0.3044, 0]], "relaxed_in": "LAK", "starting_structure": "a measured one from the Crystallography Open Database", "before_relaxation": {"space_group": "P4_2/mnm", "cell": {"a": 4.517, "c": 3.021}, "sites": [["Mg", "2a", 0, 0, 0], ["H", "4f", 0.306, 0.306, 0]]}}, "values": {"volume_Å3_per_atom": 10.07, "density_g_per_cm3": 1.45, "formation_energy_eV_per_atom": -0.281, "band_gap_eV": 4.68, "least_direct_gap_eV": 5.47, "magnetic_order": "none"}, "measured": ["Measured at an unlisted temperature: a = 4.517 Å and c = 3.021 Å (Ellinger et al., Journal of the American Chemical Society 77, 2647, 1955; COD 4124639). The relaxed volume is 2.0% smaller. In the measured cell, the relaxed fractional coordinates put every atom within 0.01 Å of its measured place."], "notes_on_the_results": {"notes": ["Relaxed MgH₂: space group P4_2/mnm, 6 atoms in the primitive cell, 10.07 Å³ per atom, 1.45 g/cm³", "Neighbours: Mg has 6 H at 1.94 Å [MgH₆ octahedron, angles 80 to 100°]. H has 3 Mg at 1.94 Å. The shortest Mg–Mg distance is 2.98 Å.", "Formation energy: −0.281 eV per atom, from hcp Mg (space group P6_3/mmc) and H₂ molecules.", "Magnetism: no moments survive from a start with parallel spins.", "Band gap (LAK): 4.68 eV, indirect, from a point near k = (0.15, 0.15, 0.07) to a point near k = (0.39, 0.39, 0.5). The least direct gap is 5.47 eV, at a point near k = (0.35, 0.35, 0.5). Here k is in the reciprocal axes of the conventional cell."]}, "run_times": {"this_calculation": ["VASP, LAK single point, 2 runs (6 atoms): 22 s (320 k-points) and 28 s (72 k-points, spin-polarised, light settings) on 4 vCPUs (AMD EPYC).", "The learned potential PET-OMat, finite-difference Hessian to precondition DFT's relaxation (6 atoms): 10 s on 4 vCPUs (Intel Xeon).", "VASP, LAK relaxation (6 atoms, 72 k-points, 3 steps): 40 s on 4 vCPUs (AMD EPYC).", "VASP, LAK single point with band energies (6 atoms, 144 k-points, bands at 150 k-points): 1.9 min on 4 vCPUs (AMD EPYC).", "Together these used 14 vCPU-minutes."]}}